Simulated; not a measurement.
{"formula": "MgIrSn", "space_group": "Pnma", "property": "Mössbauer parameters", "of": {"nucleus": "193Ir"}, "method": {"name": "r²SCAN", "program": "dft", "known_error": "These runs use's own PAW data, which differ from the ground state's."}, "notes": ["Spin–orbit coupling is left out, which can move the gradients at and beside Ir and Sn. In our tests it moved some heavy elements' by next to nothing, and Bi's in Bi₂Se₃ by over half."], "structure": {"cell": {"a": 8.741, "b": 4.476, "c": 6.335}, "sites": [["Mg", "4c", 0.1248, 0.25, 0.2286], ["Ir", "4c", 0.3827, 0.25, 0.9816], ["Sn", "4c", 0.1554, 0.25, 0.7119]], "relaxed_in": "r²SCAN", "starting_structure": "a calculated one from the Alexandria database"}, "values": {"sites": {"Ir": {"isomer_shift_mm_per_s": -0.4, "quadrupole_splitting_mm_per_s": 1.38, "Vzz_1e21_V_per_m2": 8.59, "asymmetry": 0.53, "Vzz_axis": "at 54° to its shortest bond (to Sn)"}}}, "ground_state": {"method": "r²SCAN", "program": "dft", "energy_above_hull_meV_per_atom": 0, "magnetic_order": "none"}, "notes_on_the_results": {"notes": ["The parameters are for atoms at rest. Velocities are for the γ ray of 73 keV. The splitting has the sign of eQVzz, for the ground level's tabulated quadrupole moment Q of +751 mb (Stone, IAEA, INDC(NDS)-0833, 2021).", "By Löwdin's projections in the DFT code, Ir's d orbitals hold 8.43 electrons, and dxy + dx²−y² − (dxz + dyz)/2 − dz² is −0.05, with z along the axis of Vzz. These counts move charge from anions to cations, so they compare only between sites with like neighbours, and to about 0.03 electron. A positive imbalance makes Vzz more positive, but uneven p orbitals, which aren't counted, often outweigh it.", "The isomer shift is against Ir metal, from the density at the nucleus by a straight line that is fitted to the measured shifts of 7 sites. So few sites make the known error itself unsure, and five of them are complex ions, which we calculated in salts of our own choice."]}, "run_times": {"this_property": ["r²SCAN single point with electric field gradients (12 atoms, 700 k-points): 1.9 min on 4 vCPUs (Intel Xeon).", "r²SCAN single point with electric field gradients on a coarser k-mesh as a check (12 atoms, 336 k-points): 28 s on 4 vCPUs (Intel Xeon).", "r²SCAN single point (12 atoms, 336 k-points): 37 s on 4 vCPUs (AMD EPYC).", "Together these used 12 vCPU-minutes."]}}